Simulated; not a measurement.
{"formula": "C16H13Cl", "space_group": "P-1", "property": "effective masses", "method": {"name": "r²SCAN+rVV10 without spin–orbit coupling or phonons, as the bare bands' conductivity masses, averaged over each edge's carriers at 300 K", "program": "The DFT code and BoltzTraP2 26.3.1"}, "notes": ["A carrier's mass is the harmonic mean over directions.", "The distance to the next band is the least at one k-point, among the states within 0.1 eV of the edge.", "A density-of-states mass gives the effective density of states at 300 K, and can lie under the conductivity mass where a band isn't parabolic.", "Coordinates of k are in the reciprocal axes of the conventional cell.", "The remaining notes are on the crystal's structure and ground state.", "In a crystal of molecules, the gap in r²SCAN+rVV10 was typically 35 to 45% narrower than by G₀W₀ in our tests."], "values": {"electron_mass_mₑ": 3.9, "electron_masses_by_direction_mₑ": {"at 18° from [110]": 2.1, "at 24° from the normal to the ab plane": 4.9, "at 30° from [101]": 11}, "electron_density_of_states_mass_mₑ": 4.0, "effective_density_of_conduction_states_at_300_K_per_cm3": 2e+20, "conduction_bottom_at": "zone-boundary point k = (0.5, 0, 0)", "distance_to_the_next_conduction_band_eV": 0.17, "hole_mass_mₑ": 17, "hole_masses_by_direction_mₑ": {"at 4° from [11−1]": 10, "at 22° from [1−10]": 20, "at 16° from [101]": 35}, "hole_density_of_states_mass_mₑ": 8.6, "effective_density_of_valence_states_at_300_K_per_cm3": 6.3e+20, "valence_top_at": "zone-boundary point k = (0, 0.5, 0)", "distance_to_the_next_valence_band_eV": 0.03}, "structure": {"cell": {"a": 7.405, "b": 8.354, "c": 9.59, "alpha": 99.93, "beta": 93.02, "gamma": 91.91}, "sites": [["C", "2i", -0.0005, 0.2718, 0.2623], ["C", "2i", 0.0428, 0.7981, 0.6217], ["C", "2i", 0.0893, 0.1939, 0.4851], ["C", "2i", 0.1218, 0.1682, 0.9061], ["C", "2i", 0.1745, 0.3327, 0.2477], ["C", "2i", 0.1807, 0.3231, 0.9938], ["C", "2i", 0.1861, 0.3144, 0.8414], ["C", "2i", 0.2142, 0.4095, 0.1237], ["C", "2i", 0.2651, 0.2508, 0.4727], ["C", "2i", 0.2748, 0.6798, 0.2815], ["C", "2i", 0.2797, 0.5815, 0.1477], ["C", "2i", 0.3058, 0.3165, 0.3541], ["C", "2i", 0.3306, 0.8431, 0.3031], ["C", "2i", 0.3443, 0.6528, 0.0369], ["C", "2i", 0.3928, 0.9126, 0.1918], ["C", "2i", 0.3992, 0.8159, 0.0586], ["H", "2i", -0.0218, 0.1343, 0.8938], ["H", "2i", 0.0568, 0.1426, 0.5775], ["H", "2i", 0.1037, 0.7189, 0.8203], ["H", "2i", 0.0852, 0.3765, 0.7869], ["H", "2i", 0.1798, 0.8447, 0.6143], ["H", "2i", 0.21, 0.0663, 0.9025], ["H", "2i", 0.2259, 0.6284, 0.3695], ["H", "2i", 0.3179, 0.3099, 0.7965], ["H", "2i", 0.3245, 0.9171, 0.4072], ["H", "2i", 0.3543, 0.5791, 0.9335], ["H", "2i", 0.3713, 0.2429, 0.553], ["H", "2i", 0.4353, 0.0402, 0.2094], ["H", "2i", 0.4497, 0.8663, 0.9706], ["Cl", "2i", 0.4683, 0.6281, 0.6633]], "relaxed_in": "r²SCAN+rVV10", "starting_structure": "a measured one from the Crystallography Open Database"}, "ground_state": {"method": "r²SCAN+rVV10", "program": "dft", "energy_above_hull_meV_per_atom": 208, "magnetic_order": "none"}, "notes_on_the_results": {"notes": ["The remaining notes are on the crystal's structure and ground state.", "Its volume ends 7% smaller than in the measured structure from which it began. The calculation leaves out thermal and zero-point expansion."], "on_the_method": {"known_error": "We have no test on crystals of molecules or on bands as narrow as its electrons' and holes', whose masses depend strongly on the functional, and whose real carriers often hop as small polarons."}}, "run_times": {"this_property": ["r²SCAN+rVV10 single point with band energies, 5 runs (60 atoms, 18 k-points): from 8 s (bands at 7 k-points) to 39 s (bands at 307 k-points) on 16 vCPUs, summing to 2.0 min.", "BoltzTraP2, band interpolation and Boltzmann transport (60 atoms, 4 bands, 324 irreducible k-points): 5 s on 4 vCPUs (AMD EPYC).", "Together these used 32 vCPU-minutes."]}}